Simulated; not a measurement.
{"material": "ErH₂ on Cd₂SeTe(001)", "family": "metallic compounds on III–V and II–VI semiconductors", "design": {"semiconductor": "Cd2SeTe", "face": "(001)", "contact": "ErH2"}, "name": "ErH₂ on Cd₂SeTe(001)", "semiconductor": "Cd2SeTe", "semiconductor_face": "(001)", "contact": "ErH2", "contact_structure": "relaxed from COD 9009012", "contact_space_group": "Fm-3m", "spin": "none, so any magnetic order is left out", "terminating_element": null, "segregated_element": null, "method": "Periodic cells of alternating semiconductor and contact, each with two interfaces and its own orientation of the contact, which takes the strain. The learned potential PET-MAD chose each cell's endings and arrangement. Our DFT code then relaxed all but the semiconductor's middle in r²SCAN (PAW, 480 eV). A barrier joins r²SCAN's Fermi level to the bulk's HSE06 band edges through the electrostatic potential in that middle, with spin–orbit coupling in the valence edge. It and the interface energy are means of the cell's two interfaces. The interface energy is against the bulk semiconductor and the strained contact, whose strain energy is the learned potential's, at the chemical potentials given, which are in the middle of any range that is left free, and against the pure element for any added atoms. That with no reservoir has each cell at the potentials that favour it least, of those that the two crystals allow with the difference between the two mixed elements held as given. A relaxation has settled once its forces are under 0.12 eV/Å and the next step promises under 0.03 eV, or once they are under 0.35 eV/Å and two steps have gained under 0.03 eV.", "check_against_measurements": {"summary": "This method failed its comparison with measurements on such contacts. Against 47 published barriers of cleanly laid contacts on III–V crystals, nearly all pure metals and two on an antimony-covered face, it was 0.30 eV off (root mean square), and 0.19 eV too low on average. The difference between two contacts on one crystal was 0.22 eV off, which is worse than the 0.17 eV of predicting none, though the difference between two semiconductors under one metal did beat that. These compounds, the ordered alloys and interface energies are unchecked. So these values are this method's, and aren't known to be a real contact's.", "properties": {}}, "known_limit": "Where our DFT code holds a lanthanide's 4f shell in the core, it uses pslibrary's PAW files with an added f projector. That projector was set by agreement with VASP, so a repeat in VASP isn't wholly independent.", "notes": ["the 4f electrons of Er are held in the core, as for a trivalent atom", "every interface is clean and at 0 K; the search lets the outer 3 to 4 Å of each crystal mix, which for a reactive metal can take up most or all of the contact, as that may be only 11 Å thick", "the search is short and can miss the lowest arrangement, and the barriers have no image lowering or band bending", "the k-mesh is shifted to leave out the zone's centre, so states at a band's very edge aren't sampled; a negative barrier means that the Fermi level lies in the band, and its size is rough", "VASP supplied the band edges' small steps from the k-mesh to the true extrema, and the spin–orbit shift", "the learned potential was given Y in place of Er", "the two mixed elements' chemical potentials differ as the energies of formation of CdSe and CdTe do, or as nearly as the contact allows", "Cd₂SeTe is an ordered crystal, which stands for the alloy with equal parts", "a parent compound's calculated gap is 0.2 to 0.4 eV too narrow, so this crystal's is probably narrower than the real alloy's", "the comparison with measurements above has no II–VI crystal; in a separate one, electron barriers on ZnS, ZnTe and CdTe were nearly 0.4 eV too low"], "caution": "Some of these results are doubtful; see the notes after them.", "electron_barrier_eV": -0.29, "hole_barrier_eV": 1.38, "hse06_band_gap_eV": 1.1, "interface_energy_J_per_m2": -0.75, "interface_energy_with_no_reservoir_J_per_m2": 0.08, "values_are": "means over the cells", "cells_without_a_result": 0, "barrier_standard_error_eV": 0.1, "barrier_standard_error_is": "from the 0.14 eV by which such a contact's cells usually scatter", "chemical_potentials_against_the_elements_eV": {"Cd": -0.55, "Se": -0.95, "Te": -0.55, "Er": -1.21, "H": -0.61}, "cells": [{"contact_face": "(100)", "contact_strains_percent": [-1.3, -1.4], "area_angstrom2": 101.3, "formula": "H81Cd40Er48Se27Te21", "electron_barrier_eV": -0.37, "hole_barrier_eV": 1.46, "interface_energy_J_per_m2": -0.86, "rough_electron_barriers_at_the_semiconductors_upper_and_lower_faces_from_the_field_in_its_middle_eV": [-0.49, -0.24], "depth_of_the_deepest_atom_whose_bonding_differs_from_the_bulks_angstrom": 4.6, "k_mesh": [4, 4, 1], "largest_force_eV_per_angstrom": 0.037, "relaxation_settled": true, "thickest_mixed_layer_angstrom": 0.0, "contact_atoms": 129, "contact_atoms_over_3.6_angstrom_from_the_semiconductors": 81, "structure_from_the_learned_potential": {"lattice_angstrom": [[-9.0, 4.501, 0.0], [-4.5, -9.002, 0.0], [5.798, 2.084, 42.672]], "species": ["Er", "Er", "Er", "Er", "Er", "Er", "Er", "Er", "H", "H", "H", "H", "H", "H", "H", "H", "H", "H", "H", "H", "H", "H", "H", "H", "Er", "Er", "Er", "Er", "Er", "Er", "Er", "Er", "Se", "Se", "Se", "Se", "Se", "Se", "Te", "Cd", "Cd", "Cd", "Cd", "Cd", "Te", "Te", "Te", "Te", "Te", "Cd", "Cd", "Cd", "Cd", "Cd", "Se", "Se", "Se", "Se", "Se", "Cd", "Cd", "Cd", "Cd", "Cd", "Te", "Te", "Te", "Te", "Te", "Cd", "Cd", "Cd", "Cd", "Cd", "Se", "Se", "Se", "Se", "Se", "Cd", "Cd", "Cd", "Cd", "Cd", "Te", "Te", "Te", "Te", "Te", "Cd", "Cd", "Cd", "Cd", "Cd", "Se", "Se", "Se", "Se", "Se", "Cd", "Cd", "Cd", "Cd", "Cd", "Te", "Te", "Te", "Te", "Te", "Cd", "Cd", "Cd", "Cd", "Cd", "Se", "Se", "Se", "Se", "Se", "Se", "H", "Er", "Er", "Er", "Er", "Er", "Er", "Er", "Er", "H", "H", "H", "H", "H", "H", "H", "H", "H", "H", "H", "H", "H", "H", "H", "H", "Er", "Er", "Er", "Er", "Er", "Er", "Er", "Er", "H", "H", "H", "H", "H", "H", "H", "H", "H", "H", "H", "H", "H", "H", "H", "H", "Er", "Er", "Er", "Er", "Er", "Er", "Er", "Er", "H", "H", "H", "H", "H", "H", "H", "H", "H", "H", "H", "H", "H", "H", "H", "H", "Er", "Er", "Er", "Er", "Er", "Er", "Er", "Er", "H", "H", "H", "H", "H", "H", "H", "H", "H", "H", "H", "H", "H", "H", "H", "H"], "cartesian_positions_angstrom": [[-12.263, -3.393, -18.844], [-4.381, -4.508, -18.825], [-6.632, 2.234, -18.828], [-10.005, 1.123, -18.826], [-2.131, -0.016, -18.83], [-8.875, -2.256, -18.82], [-5.505, -1.132, -18.808], [-7.747, -5.647, -18.778], [-9.451, -0.551, -17.464], [-8.322, 1.695, -17.421], [-10.575, 2.816, -17.428], [-11.696, 0.569, -17.466], [-12.821, -1.723, -17.472], [-10.597, -2.823, -17.496], [-13.937, -3.952, -17.43], [-11.717, -5.072, -17.453], [-7.174, -1.696, -17.434], [-7.173, -7.348, -17.429], [-8.294, -3.954, -17.468], [-6.063, -5.084, -17.442], [-6.064, 0.554, -17.416], [-3.823, -0.564, -17.42], [-9.448, -6.22, -17.451], [-4.965, -2.813, -17.434], [-5.494, -6.777, -16.102], [-9.999, -4.513, -16.172], [-7.766, -0.01, -16.069], [-11.144, -1.136, -16.105], [-8.89, 3.384, -16.053], [-3.28, -2.256, -16.077], [-4.346, 1.14, -16.082], [-6.642, -3.436, -16.034], [-8.921, -2.296, -14.896], [-2.128, 0.014, -14.647], [-10.04, 1.126, -14.71], [-6.595, 2.288, -14.79], [-4.378, -4.56, -14.813], [-12.202, -3.389, -14.727], [-5.531, -1.089, -14.366], [-7.646, -5.56, -13.809], [-2.212, -1.898, -12.567], [-11.464, -2.519, -12.185], [-6.644, -3.245, -12.534], [-6.692, 2.185, -12.121], [-9.059, 2.322, -10.812], [-8.978, -2.256, -11.027], [-4.926, -6.725, -11.086], [-8.682, -6.733, -11.117], [-4.437, -2.335, -10.928], [-9.02, -0.08, -9.223], [-9.012, 4.72, -9.219], [-4.462, -4.643, -9.256], [-8.991, -4.532, -9.297], [-4.48, 0.022, -9.332], [-11.239, -4.495, -7.836], [-11.25, -0.019, -7.79], [-6.748, -4.496, -7.822], [-6.728, 0.008, -7.859], [-2.278, 0.004, -7.802], [-6.75, 2.25, -6.324], [-11.251, -2.25, -6.324], [-6.75, -6.751, -6.324], [-6.75, -2.25, -6.324], [-2.25, -2.25, -6.324], [-4.5, 2.25, -4.631], [-9.0, -2.25, -4.631], [-4.5, -6.751, -4.631], [-4.5, -2.25, -4.631], [-9.0, 2.25, -4.631], [-9.0, -4.501, -2.94], [-9.0, 0.0, -2.94], [-4.5, -4.501, -2.94], [-4.5, 0.0, -2.94], [0.0, 0.0, -2.94], [-11.251, -4.501, -1.47], [-11.251, 0.0, -1.47], [-6.75, -4.501, -1.47], [-6.75, 0.0, -1.47], [-2.25, 0.0, -1.47], [-6.75, 2.25, 0.0], [-11.251, -2.25, 0.0], [-6.75, -6.751, 0.0], [-6.75, -2.25, 0.0], [-2.25, -2.25, 0.0], [-4.5, 2.25, 1.693], [-9.0, -2.25, 1.693], [-4.5, -6.751, 1.693], [-4.5, -2.25, 1.693], [-9.0, 2.25, 1.693], [-9.0, -4.501, 3.384], [-9.0, 0.0, 3.384], [-4.5, -4.501, 3.384], [-4.5, 0.0, 3.384], [0.0, 0.0, 3.384], [-11.251, -4.501, 4.854], [-11.251, 0.0, 4.854], [-6.75, -4.501, 4.854], [-6.75, 0.0, 4.854], [-2.25, 0.0, 4.854], [-6.75, 2.25, 6.324], [-11.251, -2.25, 6.324], [-6.75, -6.751, 6.324], [-6.75, -2.25, 6.324], [-2.25, -2.25, 6.324], [-4.494, 2.134, 8.043], [-9.015, -2.387, 7.988], [-4.506, -7.123, 8.047], [-4.493, -2.133, 8.078], [-9.023, 2.559, 8.155], [-3.326, 0.108, 9.74], [-8.907, 0.062, 9.135], [-9.238, -4.634, 9.613], [-4.231, -4.66, 9.14], [-0.968, -0.987, 10.886], [-7.54, -3.703, 11.665], [-12.199, -1.284, 11.668], [-10.993, -4.679, 11.698], [-8.716, -0.152, 11.764], [-5.255, 0.982, 11.792], [-4.149, -2.439, 11.86], [-6.431, -6.894, 12.755], [-2.999, -0.136, 13.086], [-6.418, -1.305, 13.046], [-9.857, -2.44, 13.043], [-13.251, -3.513, 13.137], [-7.597, 2.107, 13.079], [-5.341, -4.713, 13.16], [-8.688, -5.823, 13.176], [-10.965, 0.944, 13.144], [-8.144, -1.872, 14.387], [-11.519, -2.985, 14.416], [-12.629, -5.206, 14.418], [-9.287, -4.104, 14.429], [-7.017, 0.384, 14.414], [-2.514, -1.844, 14.456], [-4.758, -0.726, 14.456], [-10.399, -0.77, 14.427], [-5.908, -2.989, 14.447], [-5.884, -8.596, 14.484], [-9.253, 1.505, 14.434], [-8.138, -7.501, 14.493], [-10.407, -6.348, 14.453], [-4.757, -6.36, 14.498], [-3.646, -4.132, 14.487], [-7.025, -5.227, 14.501], [-9.821, 3.191, 15.79], [-5.343, 0.945, 15.834], [-4.207, -2.423, 15.831], [-8.701, -0.185, 15.82], [-6.46, -6.924, 15.857], [-7.59, -3.541, 15.845], [-10.958, -4.674, 15.842], [-12.069, -1.307, 15.853], [-10.399, -6.367, 17.158], [-7.024, -5.23, 17.172], [-8.147, -1.857, 17.161], [-4.77, -0.737, 17.153], [-5.894, -8.623, 17.161], [-11.518, -2.992, 17.168], [-3.644, -4.11, 17.159], [-9.267, 1.504, 17.149], [-4.765, -6.36, 17.173], [-10.383, -0.734, 17.16], [-2.517, -1.861, 17.149], [-12.645, -5.239, 17.157], [-9.272, -4.109, 17.165], [-5.893, -2.983, 17.158], [-7.024, 0.386, 17.154], [-8.156, -7.492, 17.164], [-3.08, -0.181, 18.501], [-13.208, -3.556, 18.505], [-5.33, -4.675, 18.508], [-10.953, 0.95, 18.499], [-7.585, 2.072, 18.499], [-8.71, -5.804, 18.508], [-9.831, -2.426, 18.508], [-6.456, -1.3, 18.504], [-8.146, -7.492, 19.842], [-4.768, -6.365, 19.845], [-5.893, -2.986, 19.846], [-2.518, -1.865, 19.843], [-12.649, -5.242, 19.843], [-9.274, -4.114, 19.844], [-10.397, -0.735, 19.844], [-7.023, 0.388, 19.843], [-11.522, -2.986, 19.846], [-8.145, -1.859, 19.845], [-9.272, 1.515, 19.843], [-10.4, -6.364, 19.844], [-7.02, -5.239, 19.844], [-3.639, -4.111, 19.845], [-4.768, -0.738, 19.845], [-5.895, -8.616, 19.844], [-9.833, 3.197, 21.185], [-10.961, -4.679, 21.18], [-12.081, -1.301, 21.184], [-8.71, -0.175, 21.181], [-5.332, 0.948, 21.18], [-6.456, -6.931, 21.181], [-7.583, -3.554, 21.176], [-4.202, -2.429, 21.185], [-5.894, -8.616, 22.531], [-11.523, -2.99, 22.526], [-3.643, -4.116, 22.53], [-9.271, 1.513, 22.53], [-10.397, -6.362, 22.526], [-7.022, -5.24, 22.523], [-8.154, -1.867, 22.517], [-4.765, -0.736, 22.525], [-9.274, -4.114, 22.521], [-5.894, -2.995, 22.52], [-7.023, 0.395, 22.522], [-8.146, -7.486, 22.527], [-4.77, -6.364, 22.527], [-10.395, -0.739, 22.526], [-2.517, -1.863, 22.536], [-12.649, -5.236, 22.532]]}, "structure_relaxed_in_r2scan": {"lattice_angstrom": [[-9.0, 4.501, 0.0], [-4.5, -9.002, 0.0], [5.801, 2.094, 42.338]], "species": ["Er", "Er", "Er", "Er", "Er", "Er", "Er", "Er", "H", "H", "H", "H", "H", "H", "H", "H", "H", "H", "H", "H", "H", "H", "H", "H", "Er", "Er", "Er", "Er", "Er", "Er", "Er", "Er", "Se", "Se", "Se", "Se", "Se", "Se", "Te", "Cd", "Cd", "Cd", "Cd", "Cd", "Te", "Te", "Te", "Te", "Te", "Cd", "Cd", "Cd", "Cd", "Cd", "Se", "Se", "Se", "Se", "Se", "Cd", "Cd", "Cd", "Cd", "Cd", "Te", "Te", "Te", "Te", "Te", "Cd", "Cd", "Cd", "Cd", "Cd", "Se", "Se", "Se", "Se", "Se", "Cd", "Cd", "Cd", "Cd", "Cd", "Te", "Te", "Te", "Te", "Te", "Cd", "Cd", "Cd", "Cd", "Cd", "Se", "Se", "Se", "Se", "Se", "Cd", "Cd", "Cd", "Cd", "Cd", "Te", "Te", "Te", "Te", "Te", "Cd", "Cd", "Cd", "Cd", "Cd", "Se", "Se", "Se", "Se", "Se", "Se", "H", "Er", "Er", "Er", "Er", "Er", "Er", "Er", "Er", "H", "H", "H", "H", "H", "H", "H", "H", "H", "H", "H", "H", "H", "H", "H", "H", "Er", "Er", "Er", "Er", "Er", "Er", "Er", "Er", "H", "H", "H", "H", "H", "H", "H", "H", "H", "H", "H", "H", "H", "H", "H", "H", "Er", "Er", "Er", "Er", "Er", "Er", "Er", "Er", "H", "H", "H", "H", "H", "H", "H", "H", "H", "H", "H", "H", "H", "H", "H", "H", "Er", "Er", "Er", "Er", "Er", "Er", "Er", "Er", "H", "H", "H", "H", "H", "H", "H", "H", "H", "H", "H", "H", "H", "H", "H", "H"], "cartesian_positions_angstrom": [[-12.263, -3.396, -18.788], [-4.386, -4.511, -18.755], [-6.634, 2.23, -18.769], [-10.006, 1.119, -18.763], [-2.133, -0.018, -18.768], [-8.873, -2.26, -18.75], [-5.509, -1.132, -18.737], [-7.75, -5.65, -18.721], [-9.455, -0.548, -17.414], [-8.323, 1.685, -17.379], [-10.58, 2.81, -17.39], [-11.696, 0.563, -17.422], [-12.813, -1.728, -17.431], [-10.604, -2.82, -17.459], [-13.928, -3.964, -17.397], [-11.723, -5.077, -17.415], [-7.165, -1.715, -17.367], [-7.173, -7.335, -17.379], [-8.277, -3.973, -17.41], [-6.084, -5.088, -17.383], [-6.067, 0.554, -17.362], [-3.825, -0.574, -17.368], [-9.434, -6.216, -17.399], [-4.979, -2.819, -17.362], [-5.478, -6.78, -16.151], [-10.015, -4.5, -16.227], [-7.776, -0.018, -16.105], [-11.146, -1.141, -16.153], [-8.893, 3.374, -16.103], [-3.273, -2.273, -16.104], [-4.347, 1.14, -16.127], [-6.644, -3.44, -16.028], [-8.928, -2.316, -14.926], [-2.116, 0.022, -14.731], [-10.042, 1.127, -14.764], [-6.588, 2.299, -14.838], [-4.381, -4.579, -14.845], [-12.201, -3.385, -14.782], [-5.525, -1.086, -14.44], [-7.649, -5.569, -13.829], [-2.248, -1.921, -12.634], [-11.446, -2.511, -12.257], [-6.63, -3.318, -12.559], [-6.718, 2.148, -12.179], [-9.078, 2.32, -10.831], [-8.982, -2.229, -11.013], [-4.884, -6.729, -11.049], [-8.714, -6.74, -11.124], [-4.448, -2.304, -10.911], [-9.031, -0.061, -9.217], [-8.989, 4.698, -9.214], [-4.455, -4.611, -9.26], [-8.992, -4.518, -9.326], [-4.481, 0.037, -9.321], [-11.223, -4.499, -7.806], [-11.253, -0.012, -7.755], [-6.753, -4.497, -7.806], [-6.731, 0.011, -7.828], [-2.264, 0.007, -7.781], [-6.75, 2.25, -6.324], [-11.251, -2.25, -6.324], [-6.75, -6.751, -6.324], [-6.75, -2.25, -6.324], [-2.25, -2.25, -6.324], [-4.5, 2.25, -4.631], [-9.0, -2.25, -4.631], [-4.5, -6.751, -4.631], [-4.5, -2.25, -4.631], [-9.0, 2.25, -4.631], [-9.0, -4.501, -2.94], [-9.0, 0.0, -2.94], [-4.5, -4.501, -2.94], [-4.5, 0.0, -2.94], [0.0, 0.0, -2.94], [-11.251, -4.501, -1.47], [-11.251, 0.0, -1.47], [-6.75, -4.501, -1.47], [-6.75, 0.0, -1.47], [-2.25, 0.0, -1.47], [-6.75, 2.25, 0.0], [-11.251, -2.25, 0.0], [-6.75, -6.751, 0.0], [-6.75, -2.25, 0.0], [-2.25, -2.25, 0.0], [-4.5, 2.25, 1.693], [-9.0, -2.25, 1.693], [-4.5, -6.751, 1.693], [-4.5, -2.25, 1.693], [-9.0, 2.25, 1.693], [-9.0, -4.501, 3.384], [-9.0, 0.0, 3.384], [-4.5, -4.501, 3.384], [-4.5, 0.0, 3.384], [0.0, 0.0, 3.384], [-11.251, -4.501, 4.854], [-11.251, 0.0, 4.854], [-6.75, -4.501, 4.854], [-6.75, 0.0, 4.854], [-2.25, 0.0, 4.854], [-6.75, 2.25, 6.324], [-11.251, -2.25, 6.324], [-6.75, -6.751, 6.324], [-6.75, -2.25, 6.324], [-2.25, -2.25, 6.324], [-4.496, 2.136, 8.073], [-9.015, -2.41, 8.018], [-4.502, -7.068, 8.036], [-4.49, -2.176, 8.08], [-9.024, 2.511, 8.186], [-3.318, 0.072, 9.801], [-8.9, 0.021, 9.244], [-9.23, -4.651, 9.745], [-4.153, -4.659, 9.307], [-0.945, -0.95, 10.924], [-7.544, -3.713, 11.813], [-12.214, -1.278, 11.815], [-11.003, -4.673, 11.858], [-8.726, -0.127, 11.889], [-5.251, 1.005, 11.925], [-4.125, -2.422, 11.992], [-6.413, -6.98, 12.856], [-3.017, -0.126, 13.199], [-6.41, -1.293, 13.19], [-9.85, -2.442, 13.186], [-13.251, -3.516, 13.276], [-7.58, 2.108, 13.235], [-5.334, -4.701, 13.298], [-8.694, -5.812, 13.324], [-10.975, 0.94, 13.301], [-8.137, -1.869, 14.44], [-11.523, -2.971, 14.475], [-12.645, -5.211, 14.476], [-9.286, -4.094, 14.501], [-7.02, 0.387, 14.471], [-2.49, -1.821, 14.499], [-4.742, -0.713, 14.492], [-10.395, -0.772, 14.485], [-5.911, -2.984, 14.498], [-5.881, -8.625, 14.537], [-9.257, 1.525, 14.486], [-8.131, -7.512, 14.545], [-10.411, -6.343, 14.518], [-4.752, -6.354, 14.55], [-3.649, -4.134, 14.545], [-7.02, -5.227, 14.553], [-9.82, 3.202, 15.846], [-5.339, 0.949, 15.887], [-4.208, -2.412, 15.877], [-8.696, -0.178, 15.875], [-6.459, -6.92, 15.9], [-7.583, -3.533, 15.897], [-10.958, -4.669, 15.895], [-12.073, -1.3, 15.903], [-10.4, -6.359, 17.145], [-7.018, -5.226, 17.152], [-8.144, -1.851, 17.148], [-4.761, -0.729, 17.14], [-5.896, -8.621, 17.143], [-11.516, -2.988, 17.155], [-3.645, -4.104, 17.142], [-9.262, 1.512, 17.137], [-4.766, -6.358, 17.155], [-10.38, -0.735, 17.146], [-2.514, -1.846, 17.132], [-12.644, -5.236, 17.149], [-9.273, -4.104, 17.15], [-5.889, -2.978, 17.144], [-7.022, 0.39, 17.144], [-8.147, -7.496, 17.147], [-3.08, -0.172, 18.434], [-13.204, -3.546, 18.433], [-5.33, -4.669, 18.424], [-10.956, 0.953, 18.414], [-7.581, 2.08, 18.426], [-8.711, -5.797, 18.422], [-9.832, -2.421, 18.43], [-6.454, -1.294, 18.426], [-8.144, -7.481, 19.737], [-4.769, -6.358, 19.739], [-5.89, -2.982, 19.739], [-2.511, -1.867, 19.739], [-12.646, -5.235, 19.734], [-9.274, -4.112, 19.737], [-10.395, -0.725, 19.74], [-7.022, 0.392, 19.737], [-11.518, -2.984, 19.74], [-8.144, -1.854, 19.736], [-9.276, 1.516, 19.737], [-10.396, -6.355, 19.736], [-7.019, -5.237, 19.736], [-3.636, -4.106, 19.74], [-4.768, -0.735, 19.741], [-5.89, -8.613, 19.736], [-9.83, 3.206, 21.048], [-10.959, -4.671, 21.053], [-12.082, -1.297, 21.048], [-8.705, -0.17, 21.05], [-5.331, 0.957, 21.043], [-6.457, -6.923, 21.049], [-7.582, -3.548, 21.04], [-4.205, -2.419, 21.052], [-5.886, -8.616, 22.341], [-11.521, -2.986, 22.334], [-3.639, -4.112, 22.326], [-9.276, 1.524, 22.337], [-10.397, -6.359, 22.334], [-7.017, -5.235, 22.324], [-8.155, -1.866, 22.314], [-4.763, -0.725, 22.328], [-9.273, -4.107, 22.324], [-5.894, -2.995, 22.314], [-7.018, 0.402, 22.326], [-8.145, -7.485, 22.332], [-4.769, -6.362, 22.33], [-10.396, -0.734, 22.322], [-2.505, -1.861, 22.343], [-12.653, -5.23, 22.344]]}}, {"contact_face": "(111)", "contact_strains_percent": [5.9, 1.9], "area_angstrom2": 60.8, "formula": "H49Cd24Er25Se17Te14", "electron_barrier_eV": -0.21, "hole_barrier_eV": 1.31, "interface_energy_J_per_m2": -0.63, "k_mesh": [4, 4, 1], "largest_force_eV_per_angstrom": 0.051, "relaxation_settled": true, "thickest_mixed_layer_angstrom": 0.0, "contact_atoms": 74, "contact_atoms_over_3.6_angstrom_from_the_semiconductors": 46, "structure_from_the_learned_potential": {"lattice_angstrom": [[4.5, 4.501, 0.0], [-9.0, 4.501, 0.0], [-4.0, 1.353, 42.302]], "species": ["H", "H", "H", "H", "H", "H", "H", "H", "H", "H", "H", "H", "H", "Er", "H", "Er", "Er", "Er", "Er", "Se", "Se", "Se", "Se", "Te", "Cd", "Cd", "Cd", "Te", "Te", "Te", "Cd", "Cd", "Cd", "Se", "Se", "Se", "Cd", "Cd", "Cd", "Te", "Te", "Te", "Cd", "Cd", "Cd", "Se", "Se", "Se", "Cd", "Cd", "Cd", "Te", "Te", "Te", "Cd", "Cd", "Cd", "Se", "Se", "Se", "Cd", "Cd", "Cd", "Te", "Te", "Te", "Cd", "Cd", "Cd", "Te", "Se", "Se", "Se", "Se", "Er", "Er", "Er", "Er", "H", "Er", "H", "H", "H", "H", "H", "H", "H", "H", "H", "H", "H", "H", "H", "Er", "Er", "Er", "Er", "Er", "H", "H", "H", "H", "H", "H", "H", "H", "H", "H", "H", "Er", "Er", "Er", "Er", "Er", "H", "H", "H", "H", "H", "H", "H", "H", "H", "H", "Er", "Er", "Er", "Er", "Er"], "cartesian_positions_angstrom": [[-7.585, 3.841, -18.962], [-4.018, 4.546, -18.918], [2.112, 2.91, -18.928], [-0.409, 5.57, -18.846], [-1.356, 2.014, -18.844], [-3.253, 6.372, -17.759], [-5.826, 5.625, -17.676], [0.695, 1.386, -17.518], [-5.55, 3.14, -17.521], [3.929, 3.721, -17.781], [1.722, 4.984, -17.453], [-1.947, 4.169, -17.419], [-3.38, 2.578, -16.63], [-7.603, 3.823, -16.629], [0.14, 3.531, -16.653], [-4.045, 4.602, -16.573], [2.164, 2.904, -16.579], [-1.335, 2.05, -16.432], [-0.334, 5.572, -16.42], [-4.664, 6.785, -14.967], [-5.64, 3.21, -14.752], [0.755, 1.256, -14.729], [1.747, 4.911, -14.514], [-2.02, 4.213, -14.268], [2.257, 2.609, -12.957], [-2.272, 6.566, -12.623], [-2.247, 2.101, -12.436], [-4.594, 6.799, -11.08], [0.125, 2.258, -10.98], [-0.046, 6.712, -10.875], [-4.532, 4.556, -9.318], [-8.968, 4.503, -9.294], [-0.016, 4.445, -9.21], [-6.748, 4.501, -7.805], [2.278, 4.497, -7.809], [-2.296, 4.505, -7.809], [-2.25, 6.751, -6.324], [-6.75, 6.751, -6.324], [-2.25, 2.25, -6.324], [0.0, 6.751, -4.631], [-4.5, 6.751, -4.631], [0.0, 2.25, -4.631], [-4.5, 4.501, -2.94], [0.0, 0.0, -2.94], [0.0, 4.501, -2.94], [-6.75, 4.501, -1.47], [2.25, 4.501, -1.47], [-2.25, 4.501, -1.47], [-2.25, 6.751, 0.0], [-6.75, 6.751, 0.0], [-2.25, 2.25, 0.0], [0.0, 6.751, 1.693], [-4.5, 6.751, 1.693], [0.0, 2.25, 1.693], [-4.5, 4.501, 3.384], [0.0, 0.0, 3.384], [0.0, 4.501, 3.384], [-6.75, 4.501, 4.854], [2.25, 4.501, 4.854], [-2.25, 4.501, 4.854], [-2.25, 6.751, 6.324], [-6.75, 6.751, 6.324], [-2.25, 2.25, 6.324], [0.014, 6.793, 7.978], [-4.524, 6.834, 8.091], [-0.002, 2.102, 8.02], [0.153, 4.459, 9.492], [-4.334, 4.558, 9.699], [4.172, 4.452, 10.001], [-1.968, 4.251, 11.312], [1.837, 4.962, 11.558], [0.98, 1.46, 11.79], [-5.483, 3.367, 11.796], [-4.55, 6.875, 12.007], [-3.335, 2.552, 13.434], [0.182, 3.554, 13.489], [-2.362, 6.269, 13.626], [3.828, 4.547, 13.627], [-0.336, 5.602, 13.687], [-6.088, 5.319, 13.698], [-1.294, 2.074, 13.714], [-1.923, 4.164, 14.471], [1.753, 4.963, 14.509], [0.859, 1.536, 14.58], [-5.416, 3.271, 14.579], [-3.382, 8.058, 14.712], [-4.127, 5.481, 14.81], [-5.953, 7.282, 14.833], [-3.336, 2.584, 15.758], [0.215, 3.574, 15.908], [3.827, 4.617, 15.98], [-2.292, 6.237, 15.977], [-6.087, 5.291, 16.025], [-5.351, 3.248, 16.742], [-1.88, 4.124, 16.716], [0.893, 1.5, 16.733], [-4.504, 6.915, 16.494], [1.751, 5.093, 16.725], [-1.175, 2.08, 17.427], [2.413, 3.02, 17.404], [-3.932, 4.913, 17.353], [-0.364, 5.607, 17.406], [-7.499, 3.877, 17.4], [-3.405, 2.816, 17.98], [-5.464, 3.294, 18.978], [-1.765, 4.215, 18.981], [0.903, 1.487, 18.974], [-4.513, 6.879, 18.875], [1.816, 5.074, 18.98], [-7.509, 3.881, 19.668], [-3.895, 4.796, 19.636], [-1.155, 2.112, 19.706], [2.417, 2.992, 19.685], [-0.269, 5.694, 19.682], [-3.262, 2.716, 20.42], [0.334, 3.62, 20.49], [-5.975, 5.406, 20.392], [-2.378, 6.289, 20.385], [3.914, 4.519, 20.392], [-7.459, 3.9, 21.93], [-3.883, 4.814, 21.909], [-1.162, 2.118, 21.955], [2.4, 2.993, 21.962], [-0.288, 5.683, 21.945], [3.948, 4.492, 22.625], [-5.944, 5.423, 22.643], [-3.285, 2.718, 22.63], [0.324, 3.607, 22.85], [-2.358, 6.328, 22.63]]}, "structure_relaxed_in_r2scan": {"lattice_angstrom": [[4.5, 4.501, 0.0], [-9.0, 4.501, 0.0], [-4.019, 1.308, 42.017]], "species": ["H", "H", "H", "H", "H", "H", "H", "H", "H", "H", "H", "H", "H", "Er", "H", "Er", "Er", "Er", "Er", "Se", "Se", "Se", "Se", "Te", "Cd", "Cd", "Cd", "Te", "Te", "Te", "Cd", "Cd", "Cd", "Se", "Se", "Se", "Cd", "Cd", "Cd", "Te", "Te", "Te", "Cd", "Cd", "Cd", "Se", "Se", "Se", "Cd", "Cd", "Cd", "Te", "Te", "Te", "Cd", "Cd", "Cd", "Se", "Se", "Se", "Cd", "Cd", "Cd", "Te", "Te", "Te", "Cd", "Cd", "Cd", "Te", "Se", "Se", "Se", "Se", "Er", "Er", "Er", "Er", "H", "Er", "H", "H", "H", "H", "H", "H", "H", "H", "H", "H", "H", "H", "H", "Er", "Er", "Er", "Er", "Er", "H", "H", "H", "H", "H", "H", "H", "H", "H", "H", "H", "Er", "Er", "Er", "Er", "Er", "H", "H", "H", "H", "H", "H", "H", "H", "H", "H", "Er", "Er", "Er", "Er", "Er"], "cartesian_positions_angstrom": [[-7.589, 3.859, -18.893], [-4.023, 4.577, -18.822], [2.117, 2.933, -18.823], [-0.398, 5.598, -18.744], [-1.357, 2.055, -18.75], [-3.329, 6.387, -17.654], [-5.87, 5.597, -17.577], [0.679, 1.361, -17.495], [-5.578, 3.161, -17.496], [3.936, 3.656, -17.678], [1.775, 4.983, -17.411], [-1.968, 4.239, -17.372], [-3.394, 2.579, -16.758], [-7.614, 3.836, -16.634], [0.118, 3.533, -16.77], [-4.07, 4.607, -16.563], [2.15, 2.894, -16.574], [-1.348, 2.076, -16.425], [-0.319, 5.578, -16.416], [-4.678, 6.776, -14.963], [-5.662, 3.201, -14.792], [0.73, 1.258, -14.76], [1.729, 4.915, -14.568], [-2.022, 4.212, -14.308], [2.306, 2.557, -13.024], [-2.28, 6.595, -12.654], [-2.218, 2.076, -12.487], [-4.577, 6.787, -11.061], [0.147, 2.257, -10.995], [-0.026, 6.71, -10.897], [-4.517, 4.539, -9.305], [-8.961, 4.507, -9.288], [-0.01, 4.445, -9.222], [-6.738, 4.499, -7.794], [2.284, 4.499, -7.803], [-2.282, 4.504, -7.799], [-2.25, 6.751, -6.324], [-6.75, 6.751, -6.324], [-2.25, 2.25, -6.324], [0.0, 6.751, -4.631], [-4.5, 6.751, -4.631], [0.0, 2.25, -4.631], [-4.5, 4.501, -2.94], [0.0, 0.0, -2.94], [0.0, 4.501, -2.94], [-6.75, 4.501, -1.47], [2.25, 4.501, -1.47], [-2.25, 4.501, -1.47], [-2.25, 6.751, 0.0], [-6.75, 6.751, 0.0], [-2.25, 2.25, 0.0], [0.0, 6.751, 1.693], [-4.5, 6.751, 1.693], [0.0, 2.25, 1.693], [-4.5, 4.501, 3.384], [0.0, 0.0, 3.384], [0.0, 4.501, 3.384], [-6.75, 4.501, 4.854], [2.25, 4.501, 4.854], [-2.25, 4.501, 4.854], [-2.25, 6.751, 6.324], [-6.75, 6.751, 6.324], [-2.25, 2.25, 6.324], [0.014, 6.781, 8.016], [-4.52, 6.828, 8.117], [-0.001, 2.095, 8.056], [0.171, 4.442, 9.577], [-4.359, 4.562, 9.768], [4.218, 4.428, 10.104], [-1.962, 4.257, 11.408], [1.837, 4.99, 11.671], [0.986, 1.493, 11.873], [-5.458, 3.395, 11.901], [-4.527, 6.909, 12.075], [-3.326, 2.54, 13.5], [0.169, 3.575, 13.534], [-2.357, 6.301, 13.683], [3.855, 4.58, 13.691], [-0.329, 5.622, 13.865], [-6.087, 5.342, 13.754], [-1.286, 2.109, 13.874], [-1.972, 4.2, 14.494], [1.768, 4.936, 14.54], [0.89, 1.559, 14.618], [-5.422, 3.305, 14.621], [-3.34, 8.108, 14.686], [-4.134, 5.558, 14.777], [-5.89, 7.291, 14.812], [-3.337, 2.597, 15.751], [0.206, 3.589, 15.885], [3.823, 4.62, 15.957], [-2.314, 6.243, 15.968], [-6.092, 5.301, 16.012], [-5.377, 3.252, 16.758], [-1.85, 4.119, 16.715], [0.859, 1.493, 16.754], [-4.535, 6.889, 16.53], [1.752, 5.127, 16.734], [-1.186, 2.076, 17.346], [2.403, 3.016, 17.336], [-3.92, 4.872, 17.306], [-0.375, 5.626, 17.336], [-7.502, 3.874, 17.356], [-3.35, 2.7, 17.868], [-5.449, 3.274, 18.916], [-1.806, 4.209, 18.892], [0.892, 1.476, 18.915], [-4.516, 6.876, 18.765], [1.796, 5.059, 18.912], [-7.49, 3.892, 19.582], [-3.923, 4.843, 19.583], [-1.162, 2.086, 19.624], [2.403, 2.989, 19.572], [-0.323, 5.657, 19.61], [-3.286, 2.698, 20.254], [0.329, 3.613, 20.386], [-5.988, 5.412, 20.262], [-2.382, 6.298, 20.252], [3.903, 4.529, 20.237], [-7.464, 3.901, 21.812], [-3.896, 4.812, 21.806], [-1.183, 2.091, 21.809], [2.382, 3.002, 21.825], [-0.297, 5.676, 21.822], [3.953, 4.485, 22.387], [-5.972, 5.426, 22.432], [-3.293, 2.734, 22.392], [0.319, 3.597, 22.62], [-2.391, 6.318, 22.426]]}}], "notes_on_the_results": {"notes": ["in cells 1 and 2 the two interfaces together are rich in the semiconductor's anions, as the search could choose among a face's endings and add atoms; a real contact with fewer to draw on could have another barrier", "at electron barriers under 0.14 eV the Fermi level is inside r²SCAN's own conduction band, whose electrons may hold the barrier up", "a negative interface energy may mean that the two crystals gain by reacting, or may come from where a free chemical potential was put in its range. The barrier is that of the arrangements found, and another search could give a different one", "the search could add or remove atoms at the chemical potentials given, as if from a reservoir, and the interface energy includes what that gained; had the two crystals been their only source, with pure elements left over or the alloy's proportions shifted, the same cells would give 0.08 J/m², or less if those elements reacted in turn", "along (001) this ordered alloy is a stack of pure planes, and the search tried only three of each face's four endings, so which parent compound's layer meets the contact, and a surplus of up to a plane, may come from that limit or from only a slight preference"]}, "run_times": ["structure search with the learned potential PET-MAD, 3 runs (129 to 221 atoms): 1,221 to 1,819 s each on 16 vCPUs (AMD EPYC).", "r²SCAN relaxation in our DFT code (217 atoms): 242 s on 60 vCPUs (Intel Xeon).", "r²SCAN single point in our DFT code (217 atoms): 1,984 s on 60 vCPUs (Intel Xeon).", "r²SCAN relaxation in our DFT code (129 atoms): 136 s on 16 vCPUs (AMD EPYC).", "r²SCAN single point in our DFT code (129 atoms): 272 s on 16 vCPUs (AMD EPYC)."]}